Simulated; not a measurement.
{"material": "amorphous SiO₂/largely crystalline HfO₂ with an oxide layer of 75% Ac and 25% Pm", "family": "dipole layers between amorphous silica and largely crystalline hafnia", "design": {"dopant": "Ac", "codopant": "Pm", "share": 25}, "added_cations_1e14_per_cm2": {"Ac": 5.44, "Pm": 1.81}, "method": "Learned potentials made this structure. NEP89 quenched the two films, and PET-MAD relaxed them, and then, with every mass set to 25 u, melted the middle of the stack at 5000 K, held it at 3200 K for 4.5 ps, cooled it to 1400 K in 9 ps and then to 100 K, and relaxed it. r²SCAN in our DFT code at 500 eV (PAW, Γ point, dipole correction) then relaxed it for up to 12 steps, towards 0.12 eV/Å. Atoms tagged 0 stayed where the potentials put them, and those tagged 2 moved as one body. The undoped stacks' and crystalline oxides' values were calculated beforehand in our DFT code, with the same PAW files. A threshold shift is the vacuum step of a blank, which is the same stack with a layer of HfO₂, less this stack's. The learned potential is poor for open 4f shells, so it melted La in place of Pm, and only the DFT relaxation tells the two apart. There Pm is trivalent, with its 4f electrons held in the core, so their levels are left out of the gap.", "check_against_measurements": "This method missed its check: for six elements, differences between mean shifts were 0.32 V off, where 0.25 was allowed and predicting no change gives 0.44. That supports a large change's direction, and not its size. The other quantities are unchecked. No measured shift was compared for Ac. No measured shift was compared for Pm.", "limits": "There is no silicon channel, gate metal or fixed charge, and the layer was put at the interface by hand. The potentials have no explicit long-range electrostatics. PET-MAD's energies favour large dipoles more than r²SCAN's do, so it probably exaggerates differences between layers. The slab's free faces can set its gap. The melt's height is fixed by an assumed volume for each oxide, which the added thickness mostly repeats.", "note": "This is one small glass. Its step scatters from glass to glass by 0.6 to 1.2 V, depending on the layer, so only the mean of many is a prediction. A state's shares are as our DFT code divides it among the atoms, and another division would give other shares.", "caution": "Some of these results are doubtful; see the notes after them.", "zero_of_the_shifts": "The blank only adds HfO₂ to HfO₂, which should shift nothing, yet its vacuum step lies 0.26 ± 0.05 V from that of the stack with no layer, for an unknown cause. So the zero of these shifts is unsure by about that much, and those from the blank were mostly more negative than the measured ones.", "threshold_shift_of_all_cells_V": {"mean": -0.536, "standard_error": 0.059, "cells": 127, "mean_from_the_stack_with_no_layer": -0.267}, "r2SCAN": {"vacuum_step_hafnia_less_silica_eV": -0.962, "slab_gap_eV": 4.05, "highest_filled_state_shares": {"Si": 0.0, "O": 0.95, "Hf": 0.01, "Pm": 0.01, "Ac": 0.04}, "lowest_empty_state_shares": {"Si": 0.0, "O": 0.44, "Hf": 0.55, "Pm": 0.0, "Ac": 0.01}, "threshold_shift_V": -1.059, "largest_force_left_eV_per_angstrom": 0.827, "dopants": {"Ac": {"effective_coordination_number": 5.38, "oxygen_bond_angstrom": 2.522, "share_of_its_oxygens_on_Si": 0.37, "share_of_its_oxygens_on_Hf": 0.52}, "Pm": {"effective_coordination_number": 4.94, "oxygen_bond_angstrom": 2.334, "share_of_its_oxygens_on_Si": 0.55, "share_of_its_oxygens_on_Hf": 0.27}}, "Si_O_Si_bridges": 44, "oxygens_on_one_Si": 8, "O_O_bonds": 0}, "structure_from_the_learned_potentials": {"cell_angstrom": [10.5, 10.5, 30.0], "elements": "Si O O Si O O Si O O O O O O O O O O O Si Si O Si O O O O Si Si O O Si O O Si Si O Si O Si Si O O O O Si Si O O O O O O O Si Si O O O Si Si Si O O Si O O O Si O O O Si O Hf Hf O Hf O O O Hf O O Hf O O O O O O Hf Hf Hf O O O O Hf O Hf Hf O O Hf Hf O O Hf O Hf Hf O Hf O Hf O Hf O O O O O Hf O O Hf O O O Hf O O O O O O O O O O O Hf O Hf Pm Ac O O O O O O O O Ac O Ac O Ac Ac Pm O Ac O", "tags": "11011001011100100110111101100100010001010000011110010010001101101000101011122212211221222112121122221112122112222112111122112212112121122122111211111111111111111111", "positions_angstrom": [[4.958, 0.198, 11.538], [3.608, 6.789, 9.925], [6.627, 9.704, 5.616], [10.231, 0.679, 11.519], [7.242, 5.723, 12.649], [6.718, 4.893, 7.81], [4.509, 2.993, 8.523], [5.858, 2.989, 9.405], [7.6, 8.615, 7.908], [10.085, 0.264, 15.485], [4.507, 7.456, 12.512], [7.643, 9.709, 10.126], [5.556, 5.339, 5.472], [1.045, 4.351, 6.133], [4.295, 10.028, 10.205], [8.348, 3.036, 8.473], [1.243, 9.675, 5.747], [7.561, 4.686, 10.376], [0.999, 6.088, 11.383], [0.204, 8.68, 6.523], [5.16, 5.28, 11.281], [7.355, 0.007, 11.452], [2.191, 2.828, 11.138], [1.085, 7.415, 10.41], [4.457, 6.346, 7.592], [8.677, 0.622, 12.082], [3.915, 6.416, 11.486], [7.862, 9.688, 6.692], [9.864, 2.401, 6.436], [0.475, 4.743, 10.606], [4.021, 10.445, 8.632], [7.293, 3.114, 6.025], [2.915, 6.08, 5.499], [0.95, 3.191, 10.173], [3.371, 5.82, 8.655], [4.822, 3.277, 6.943], [7.117, 3.914, 9.053], [0.082, 9.867, 10.618], [1.555, 5.878, 6.389], [6.722, 5.853, 11.139], [3.652, 4.265, 9.072], [3.831, 10.454, 5.512], [1.917, 5.953, 7.97], [3.85, 1.557, 8.722], [6.113, 4.17, 6.471], [0.766, 10.428, 14.438], [6.741, 7.211, 10.238], [0.102, 6.511, 12.68], [6.145, 9.703, 12.282], [1.891, 1.73, 6.365], [5.171, 9.845, 7.651], [0.592, 0.726, 12.922], [8.015, 0.734, 7.181], [0.844, 2.901, 6.869], [10.093, 7.688, 13.746], [9.223, 9.119, 6.015], [2.683, 10.059, 7.797], [0.941, 3.118, 8.483], [0.107, 8.502, 9.702], [7.74, 8.248, 9.46], [2.395, 0.167, 6.31], [2.5, 5.743, 11.975], [8.728, 8.346, 13.264], [8.362, 2.306, 7.002], [6.269, 1.204, 11.134], [4.749, 7.971, 5.593], [0.517, 7.113, 6.131], [4.431, 6.442, 5.978], [9.207, 7.682, 9.765], [0.293, 8.938, 8.13], [10.329, 2.045, 10.66], [5.069, 9.499, 6.052], [0.992, 4.216, 15.955], [6.926, 1.912, 20.508], [0.471, 2.084, 20.319], [3.667, 9.16, 22.708], [4.784, 7.412, 22.997], [6.149, 0.409, 24.469], [6.109, 8.554, 16.019], [3.665, 5.666, 22.709], [4.782, 0.411, 22.994], [2.073, 3.705, 20.12], [2.213, 0.493, 14.901], [7.448, 9.154, 24.098], [3.667, 2.163, 22.707], [10.087, 7.332, 20.866], [8.917, 5.658, 22.709], [6.193, 2.155, 22.511], [8.592, 0.405, 24.52], [0.032, 5.347, 18.622], [3.722, 7.329, 18.938], [2.199, 9.159, 24.102], [6.388, 5.756, 20.332], [3.343, 3.913, 24.521], [7.162, 6.009, 15.995], [7.822, 5.757, 18.768], [8.592, 3.903, 24.518], [4.782, 3.914, 22.995], [8.597, 7.407, 24.526], [7.444, 2.154, 24.095], [1.704, 3.933, 17.735], [5.055, 0.666, 20.894], [2.236, 1.019, 20.194], [2.196, 2.161, 24.097], [5.713, 9.219, 20.381], [0.9, 3.911, 24.471], [8.918, 9.154, 22.708], [1.722, 9.46, 20.478], [8.326, 3.372, 17.244], [10.036, 7.406, 23.0], [10.032, 3.906, 22.995], [0.947, 9.15, 22.518], [7.447, 5.656, 24.098], [10.272, 0.178, 20.892], [8.999, 8.823, 20.006], [3.348, 7.413, 24.528], [3.819, 2.463, 19.907], [5.738, 2.238, 18.987], [10.173, 3.983, 20.858], [7.314, 7.698, 20.38], [6.195, 9.153, 22.514], [6.155, 7.407, 24.471], [6.936, 7.28, 17.539], [0.447, 9.156, 18.986], [6.15, 3.91, 24.469], [2.196, 5.662, 24.101], [3.594, 9.322, 19.699], [0.943, 2.155, 22.513], [5.353, 6.065, 18.53], [1.134, 5.616, 20.36], [6.194, 5.656, 22.513], [4.886, 7.296, 20.852], [0.945, 5.655, 22.515], [4.793, 3.94, 20.869], [8.78, 2.015, 19.616], [3.342, 0.412, 24.519], [8.916, 2.154, 22.705], [4.422, 3.315, 14.433], [0.905, 7.406, 24.476], [0.901, 0.411, 24.47], [8.602, 8.455, 18.009], [8.914, 4.08, 19.062], [7.41, 3.964, 20.5], [10.032, 0.405, 22.996], [9.1, 4.633, 15.32], [4.463, 10.081, 16.707], [3.428, 2.85, 17.902], [2.43, 5.762, 18.44], [9.934, 6.901, 15.176], [0.77, 8.813, 14.085], [6.33, 1.104, 16.489], [5.579, 8.654, 18.446], [7.413, 3.33, 14.602], [4.128, 1.025, 12.582], [6.064, 3.238, 12.824], [0.343, 2.582, 18.362], [0.649, 7.528, 17.194], [2.959, 8.186, 17.257], [8.573, 0.859, 17.232], [6.522, 7.695, 13.895], [2.493, 2.464, 13.45], [2.17, 7.365, 20.383], [5.791, 3.451, 16.64], [7.465, 10.339, 20.067]]}, "structure_after_r2SCAN": {"cell_angstrom": [10.5, 10.5, 30.0], "elements": "Si O O Si O O Si O O O O O O O O O O O Si Si O Si O O O O Si Si O O Si O O Si Si O Si O Si Si O O O O Si Si O O O O O O O Si Si O O O Si Si Si O O Si O O O Si O O O Si O Hf Hf O Hf O O O Hf O O Hf O O O O O O Hf Hf Hf O O O O Hf O Hf Hf O O Hf Hf O O Hf O Hf Hf O Hf O Hf O Hf O O O O O Hf O O Hf O O O Hf O O O O O O O O O O O Hf O Hf Pm Ac O O O O O O O O Ac O Ac O Ac Ac Pm O Ac O", "tags": "11011001011100100110111101100100010001010000011110010010001101101000101011122212211221222112121122221112122112222112111122112212112121122122111211111111111111111111", "positions_angstrom": [[4.795, 0.232, 11.486], [3.548, 6.772, 9.928], [6.627, 9.704, 5.616], [9.973, 0.896, 11.338], [7.163, 5.706, 12.71], [6.718, 4.893, 7.81], [4.509, 2.993, 8.523], [5.864, 2.976, 9.383], [7.6, 8.615, 7.908], [9.746, 0.161, 15.262], [4.274, 7.513, 12.486], [7.37, 9.681, 10.079], [5.556, 5.339, 5.472], [1.045, 4.351, 6.133], [4.155, 9.984, 10.188], [8.348, 3.036, 8.473], [1.243, 9.675, 5.747], [7.477, 4.647, 10.427], [0.828, 6.246, 11.28], [0.204, 8.68, 6.523], [5.054, 5.294, 11.352], [7.227, -0.119, 11.492], [2.032, 2.964, 11.041], [1.066, 7.609, 10.382], [4.457, 6.346, 7.592], [8.44, 0.858, 11.891], [3.763, 6.405, 11.504], [7.862, 9.688, 6.692], [9.864, 2.401, 6.436], [0.345, 4.914, 10.447], [4.021, 10.445, 8.632], [7.293, 3.114, 6.025], [2.915, 6.08, 5.499], [0.798, 3.345, 10.107], [3.371, 5.82, 8.655], [4.822, 3.277, 6.943], [7.117, 3.914, 9.053], [-0.093, 10.072, 10.484], [1.555, 5.878, 6.389], [6.633, 5.817, 11.193], [3.652, 4.265, 9.072], [3.831, 10.454, 5.512], [1.917, 5.953, 7.97], [3.85, 1.557, 8.722], [6.113, 4.17, 6.471], [0.395, 10.574, 14.136], [6.697, 7.139, 10.234], [-0.27, 6.702, 12.405], [5.898, 9.762, 12.322], [1.891, 1.73, 6.365], [5.171, 9.845, 7.651], [0.3, 1.012, 12.742], [8.015, 0.734, 7.181], [0.844, 2.901, 6.869], [9.552, 8.018, 13.168], [9.223, 9.119, 6.015], [2.683, 10.059, 7.797], [0.941, 3.118, 8.483], [0.023, 8.634, 9.695], [7.654, 8.234, 9.473], [2.395, 0.167, 6.31], [2.278, 5.829, 11.948], [8.344, 8.784, 12.43], [8.362, 2.306, 7.002], [6.123, 1.132, 11.057], [4.749, 7.971, 5.593], [0.517, 7.113, 6.131], [4.431, 6.442, 5.978], [9.155, 7.767, 9.782], [0.293, 8.938, 8.13], [10.111, 2.278, 10.537], [5.069, 9.499, 6.052], [0.035, 4.832, 15.572], [5.937, 2.362, 20.045], [-0.567, 2.585, 19.839], [2.626, 9.677, 22.254], [3.743, 7.929, 22.543], [5.108, 0.926, 24.015], [5.527, 9.033, 15.678], [2.624, 6.182, 22.254], [3.741, 0.928, 22.54], [1.018, 4.221, 19.659], [1.826, 0.661, 14.63], [6.407, 9.671, 23.644], [2.626, 2.68, 22.252], [9.058, 7.833, 20.416], [7.876, 6.175, 22.255], [5.152, 2.672, 22.057], [7.551, 0.922, 24.066], [-1.007, 5.835, 18.178], [2.707, 7.85, 18.495], [1.158, 9.676, 23.648], [5.296, 6.18, 19.92], [2.302, 4.43, 24.067], [6.287, 6.361, 15.76], [6.753, 6.19, 18.452], [7.551, 4.42, 24.064], [3.741, 4.43, 22.54], [7.556, 7.924, 24.072], [6.403, 2.671, 23.641], [0.692, 4.507, 17.37], [4.032, 1.174, 20.463], [1.223, 1.554, 19.764], [1.155, 2.678, 23.643], [4.697, 9.713, 19.94], [-0.141, 4.428, 24.016], [7.878, 9.671, 22.254], [0.752, 9.992, 20.052], [7.377, 4.031, 16.804], [8.995, 7.923, 22.546], [8.991, 4.423, 22.541], [-0.094, 9.667, 22.063], [6.406, 6.172, 23.644], [9.242, 0.71, 20.463], [8.006, 9.358, 19.536], [2.307, 7.93, 24.074], [2.777, 2.991, 19.479], [4.691, 2.734, 18.578], [9.144, 4.485, 20.421], [6.286, 8.209, 19.838], [5.154, 9.67, 22.059], [5.114, 7.924, 24.017], [6.011, 7.757, 17.267], [-0.51, 9.71, 18.578], [5.109, 4.426, 24.015], [1.155, 6.178, 23.646], [2.618, 9.846, 19.271], [-0.098, 2.672, 22.059], [4.294, 6.489, 18.106], [0.076, 6.216, 19.894], [5.154, 6.173, 22.058], [3.874, 7.8, 20.426], [-0.096, 6.172, 22.061], [3.736, 4.509, 20.416], [7.763, 2.514, 19.101], [2.302, 0.929, 24.065], [7.875, 2.671, 22.251], [4.09, 3.638, 14.073], [-0.136, 7.923, 24.022], [-0.14, 0.928, 24.016], [7.731, 8.83, 17.601], [7.889, 4.584, 18.676], [6.362, 4.403, 20.12], [8.992, 0.922, 22.541], [8.366, 5.122, 14.973], [3.791, 10.556, 16.261], [2.444, 3.469, 17.488], [1.387, 6.322, 18.075], [8.928, 7.448, 14.565], [0.321, 9.001, 13.591], [5.52, 1.777, 15.96], [4.576, 9.068, 18.024], [7.772, 3.018, 14.265], [3.928, 1.106, 12.474], [6.01, 3.08, 12.772], [-0.622, 3.049, 17.867], [-0.316, 8.273, 16.644], [2.044, 8.712, 16.816], [7.868, 1.684, 16.318], [6.254, 7.841, 13.819], [2.336, 2.538, 13.18], [1.164, 7.921, 19.988], [4.795, 4.124, 16.464], [6.454, 10.817, 19.702]]}, "notes_on_the_results": {"known_limit": "Where our DFT code holds a lanthanide's 4f shell in the core, it uses pslibrary's PAW files with an added f projector. That projector was set by agreement with VASP, so a repeat in VASP isn't wholly independent. "}, "run_times": ["melt and quench of 2 cells with the learned potential PET-MAD, 64 runs (164 atoms): 2,032 to 6,404 s each on 4 vCPUs (AMD EPYC, Intel Xeon).", "r²SCAN relaxation in our DFT code, 127 runs (164 atoms): 385 to 2,608 s each on 16 vCPUs (AMD EPYC, Intel Xeon).", "HSE06 single point in our DFT code, 4 runs (164 atoms): 927 to 1,540 s each on 16 vCPUs (AMD EPYC)."]}